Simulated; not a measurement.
{"formula": "Mn7Pd9", "space_group": "I4/mmm", "property": "relaxed structure and formation energy", "method": {"name": "r²SCAN", "program": "dft", "known_error": "On magnetic metals in our tests, it missed measured formation enthalpies by 0.08 eV per atom and volumes by 2% on average."}, "notes": ["A learned potential took the relaxation's first steps, and DFT finished it. No distortion of lower symmetry was looked for, except any that an order of spins or orbitals brings, so the crystal may be unstable against one.", "The hull is built from a list of measured and predicted phases of these elements, in the same method. Most of those were relaxed by a learned potential and then loosely by DFT, which in a few left the potential's cell as it was.", "In our tests the cohesive energies of 22 transition metals missed by 0.4 eV per atom on average, and a compound carries its elements' errors in proportion.", "The states at the Fermi level are averaged over about 0.1 eV.", "A label such as Mn1 counts that element's sites, in the structure's order.", "Our list of phases has no other structure of this formula, so none was compared.", "The relaxed crystal is itself among the listed phases, one from the Materials Project.", "r²SCAN can give a metal moments that are too large, or that the real one lacks, and can choose the wrong order.", "r²SCAN's large moments on Mn made several metals' volumes over 5% too large in our tests."], "values": {"formation_energy_eV_per_atom": -0.52, "energy_above_hull_meV_per_atom": 0, "cohesive_energy_eV_per_atom": 4.24, "band_gap_eV": 0.0, "states_at_fermi_level_per_eV_per_atom": 0.25, "unenhanced_sommerfeld_coefficient_mJ_per_K2_per_mol_of_atoms": 0.59, "density_g_per_cm3": 9.43, "volume_Å3_per_atom": 14.77, "magnetic_order": "ferrimagnetic", "kind_of_order_is_decided_in_this_method": true, "net_moment_μB_per_formula_unit": 4.44, "dimensions_of_bonding": 3, "is_polar": false, "nearest_neighbours_Å": {"Mn–Pd": 2.66}, "neighbours": {"Mn1": "8 Pd at 2.68 Å and 4 Mn at 2.94 Å [cuboctahedron]", "Mn2": "8 Pd (4 at 2.66 and 4 at 2.76 Å) and 4 Mn at 2.84 Å [cuboctahedron]", "Mn3": "9 Pd (8 at 2.72 and 1 at 2.74 Å) and 3 Mn (2 at 2.84 and 1 at 2.94 Å) [cuboctahedron]", "Pd1": "4 Mn at 2.74 Å and 8 Pd at 2.78 Å [cuboctahedron]", "Pd2": "7 Mn at 2.66 to 2.76 Å and 5 Pd (1 at 2.78, 2 at 2.82 and 2 at 2.86 Å) [cuboctahedron]"}, "lowest_mixture_of_other_formulas": [{"formula": "Mn3Pd5", "space_group": "Cmmm", "share_of_atoms": 0.5, "formation_energy_eV_per_atom": -0.479, "structure_is_from": "the Materials Project"}, {"formula": "MnPd", "space_group": "P4/mmm", "share_of_atoms": 0.5, "formation_energy_eV_per_atom": -0.544, "structure_is_from": "the Materials Project"}], "energy_above_that_mixture_meV_per_atom": -9}, "structure": {"cell": {"a": 8.02, "c": 7.348}, "sites": [["Mn", "2a", 0, 0, 0], ["Mn", "4c", 0, 0.5, 0], ["Mn", "8h", 0.2588, 0.2588, 0], ["Pd", "2b", 0, 0, 0.5], ["Pd", "16n", 0, 0.2517, 0.24]], "relaxed_in": "r²SCAN", "before_relaxation": {"source": "a calculated one from the Materials Cloud three-dimensional crystals database, as copied in the data set Massive Atomic Diversity", "space_group": "I4/mmm", "cell": {"a": 8.17, "c": 6.897}, "sites": [["Mn", "2a", 0, 0, 0], ["Mn", "4c", 0, 0.5, 0], ["Mn", "8h", 0.2646, 0.2646, 0], ["Pd", "2b", 0, 0, 0.5], ["Pd", "16n", 0, 0.2519, 0.2333]]}}, "notes_on_the_results": {"notes": ["The formation energy is relative to antiferromagnetic δ-Mn (lower in r²SCAN than its usual form) and fcc Pd (ferromagnetic in r²SCAN, unlike the real metal; the moments lower it by about 10 meV per atom).", "Its electrons could fill whole bands, but these overlap the next by at least 1.36 eV."]}, "run_times": {"relaxation_and_ground_state": ["r²SCAN single point, 10 runs (16 atoms, spin-polarised): from 26 s (45 k-points) to 58 s (192 k-points, light settings) on 4 vCPUs (AMD EPYC), summing to 6.7 min.", "r²SCAN single point, 22 runs (spin-polarised): from 20 s (32 atoms, 96 k-points, light settings) to 1.7 min (16 atoms, 192 k-points, light settings) on 16 vCPUs, summing to 15 min.", "r²SCAN relaxation, 3 runs (16 atoms, 192 k-points, spin-polarised): from 42 s (2 steps) to 4.4 min (9 steps) on 16 vCPUs (AMD EPYC), summing to 6.4 min.", "r²SCAN single point with band energies (16 atoms, 360 k-points, bands at 94 k-points, spin-polarised): 65 s on 16 vCPUs (AMD EPYC).", "Together these used 6.5 vCPU-hours."]}}